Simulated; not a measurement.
{"formula": "C22H26O6S", "space_group": "Amm2", "property": "relaxed structure and formation energy", "method": {"name": "r²SCAN+rVV10", "program": "dft", "known_error": "On molecular and organic crystals with hydrogen in our tests, none with a Hubbard U, it put 14 formation energies 0.1 eV per atom below their measured enthalpies, and made volumes 5% too small, on average. Its competing phases and elements may have used any of our builds. Put on one zero, their energies agreed within 0.13 meV per atom in nine of ten, but about one magnetic run in fifty ended in another state."}, "notes": ["The hull is built from a list of measured and predicted phases of these elements, in the same method. Most of those were relaxed by a learned potential and then loosely by DFT, which in a few left the potential's cell as it was.", "The formation energy leaves out zero-point energy, which matters with so much hydrogen.", "The cohesive energy is relative to free atoms, and not to free molecules.", "An organic compound can lie far above the hull and still keep, since its bonds change only over high barriers.", "The groups are judged by their atoms' distances, and leave out bonds to metals.", "A label such as C1 counts that element's sites, in the structure's order.", "The formation energy is relative to graphite, H₂ molecules, O₂ molecules and orthorhombic S₈.", "Our list of phases has no other structure of this formula, so none was compared.", "In a crystal of molecules, the gap in r²SCAN+rVV10 was typically 35 to 45% narrower than by G₀W₀ in our tests."], "caution": "Some of these results are doubtful; see the notes after them.", "values": {"formation_energy_eV_per_atom": -0.193, "energy_above_hull_meV_per_atom": 238, "cohesive_energy_eV_per_atom": 4.75, "band_gap_eV": 3.13, "gap_is_direct": false, "least_direct_gap_eV": 3.26, "density_g_per_cm3": 1.31, "volume_Å3_per_atom": 9.63, "magnetic_order": "none", "covalent_groups_of_non_metals_per_formula_unit": {"C22H22O4S": 1, "H2O": 2}, "dimensions_of_bonding": 0, "is_polar": true, "nearest_neighbours_Å": {"H–O": 0.97, "C–H": 1.08, "C–C": 1.21, "C–O": 1.44, "O–S": 1.45}, "neighbours": {"C1": "2 C at 1.39 Å (122° apart) and 1 S at 1.77 Å", "C2": "3 C (2 at 1.40 and 1 at 1.42 Å)", "C3 and C4": "2 C (1 at 1.21 and 1 at 1.42 to 1.46 Å) (177 to 178° apart)", "C5": "1 O at 1.44 Å and 3 C (1 at 1.46 and 2 at 1.53 Å)", "C6 and C7": "1 H at 1.08 Å and 2 C at 1.38 to 1.40 Å (C–C–C 119 to 120°)", "C8": "3 H at 1.09 Å and 1 C at 1.53 Å", "H1": "1 O at 0.97 Å, facing 2 O at 2.26 Å (O–H···O 122°)", "H2, H3, H4, H5 and H6": "1 C at 1.08 to 1.09 Å", "H7": "1 O at 0.97 Å", "O1": "1 H at 0.97 Å and 1 C at 1.44 Å", "O2": "1 S at 1.45 Å", "O3": "2 H at 0.97 Å (102° apart)", "S": "2 O at 1.45 Å (120° apart) and 2 C at 1.77 Å"}, "lowest_mixture_of_other_formulas": [{"formula": "C", "share_of_atoms": 0.336}, {"formula": "H2O", "space_group": "R-3", "share_of_atoms": 0.327, "formation_energy_eV_per_atom": -1.067, "structure_is_from": "the Materials Project"}, {"formula": "CH4", "space_group": "I-43m", "share_of_atoms": 0.318, "formation_energy_eV_per_atom": -0.258, "structure_is_from": "the Materials Project"}, {"formula": "S", "share_of_atoms": 0.018}], "energy_above_that_mixture_meV_per_atom": 238}, "structure": {"cell": {"a": 20.183, "b": 10.602, "c": 4.952}, "sites": [["C", "4c", 0.069, 0, -0.0256], ["C", "4c", 0.1764, 0, 0.3227], ["C", "4c", 0.2316, 0, 0.5], ["C", "4c", 0.2805, 0, 0.6408], ["C", "4c", 0.3413, 0, 0.8011], ["C", "8f", 0.0951, 0.1146, 0.0605], ["C", "8f", 0.1491, 0.1143, 0.2328], ["C", "8f", 0.3451, 0.1183, 0.9771], ["H", "4c", 0.4358, 0, 0.708], ["H", "8f", 0.0727, 0.2025, -0.0041], ["H", "8f", 0.1707, 0.2024, 0.3004], ["H", "8f", 0.3034, 0.1214, 0.1171], ["H", "8f", 0.3444, 0.2029, 0.8519], ["H", "8f", 0.3906, 0.1151, 0.0966], ["H", "8f", 0.4629, 0.1932, 0.6237], ["O", "4c", 0.3946, 0, 0.6071], ["O", "4d", 0, 0.1182, 0.6094], ["O", "4e", 0.5, 0.1738, 0.7394], ["S", "2a", 0, 0, 0.7547]], "relaxed_in": "r²SCAN+rVV10", "before_relaxation": {"source": "a measured one from the Crystallography Open Database", "space_group": "Amm2", "cell": {"a": 19.751, "b": 10.904, "c": 5.092}, "sites": [["C", "4c", 0.0704, 0, 0], ["C", "4c", 0.1798, 0, 0.3341], ["C", "4c", 0.2385, 0, 0.5085], ["C", "4c", 0.2875, 0, 0.6428], ["C", "4c", 0.3489, 0, 0.8031], ["C", "8f", 0.0971, 0.1098, 0.0829], ["C", "8f", 0.1524, 0.1105, 0.2505], ["C", "8f", 0.3497, 0.1127, 0.9724], ["H", "4c", 0.4408, 0, 0.7299], ["H", "8f", 0.0782, 0.1833, 0.0267], ["H", "8f", 0.171, 0.1844, 0.3064], ["H", "8f", 0.3047, 0.1292, 0.0343], ["H", "8f", 0.3656, 0.1812, 0.8715], ["H", "8f", 0.3792, 0.0997, 0.1196], ["H", "8f", 0.4668, 0.1533, 0.5767], ["O", "4c", 0.4072, 0, 0.6369], ["O", "4d", 0, 0.1154, 0.6463], ["O", "4e", 0.5, 0.1918, 0.5737], ["S", "2a", 0, 0, 0.7872]]}}, "measured": ["Measured at 292 K: a = 19.751 Å, b = 10.904 Å and c = 5.092 Å (Yi et al., Acta Crystallographica E, 2009; COD 2220901). The relaxed volume is 3.4% smaller. In the measured cell, the relaxed fractional coordinates put the farthest atom 0.86 Å from its measured place."], "notes_on_the_results": {"notes": ["DFT reaches this structure both by itself and after a learned potential has taken the relaxation's first steps. No distortion of lower symmetry was looked for, except any that an order of spins or orbitals brings, so the crystal may be unstable against one.", "The crystal's relaxation moved far from the starting structure.", "The strongest bonds, judged by their lengths, form separate C₂₂H₂₂O₄S and H₂O groups, and the shortest contact between those is H–H at 2.16 Å. Between atoms other than H it is O–O at 2.89 Å.", "No moments survive from a start with parallel spins.", "The band gap is indirect, from the zone-boundary point k = (0.5, 0.5, 0.5) to the zone-boundary point k = (0, 1, 0). The least direct gap lies at a point near k = (0.17, 0.11, 0.53). Here k is in the reciprocal axes of the conventional cell."]}, "run_times": {"relaxation_and_ground_state": ["The learned potential PET-MAD, first guess at the structure, which DFT may not use (55 atoms): 42 s on 4 vCPUs (AMD EPYC).", "r²SCAN+rVV10 single point, 2 runs (55 atoms, 24 k-points, spin-polarised): 17 to 18 s each on 16 vCPUs (AMD EPYC).", "r²SCAN+rVV10 relaxation, 5 runs (55 atoms): from 12 s (24 k-points, 2 steps) to 33 s (24 k-points, 11 steps) on 16 vCPUs (AMD EPYC), summing to 1.8 min.", "r²SCAN+rVV10 single point with band energies, 2 runs (55 atoms, 24 k-points): 20 s (bands at 38 k-points) and 22 s (bands at 36 k-points) on 16 vCPUs (AMD EPYC).", "Together these used 52 vCPU-minutes."]}}